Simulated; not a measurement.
{"material": "amorphous SiO₂/largely crystalline HfO₂ with an oxide layer of 75% Ba and 25% Sr", "family": "dipole layers between amorphous silica and largely crystalline hafnia", "design": {"dopant": "Sr", "codopant": "Ba", "share": 75}, "added_cations_1e14_per_cm2": {"Ba": 5.44, "Sr": 1.81}, "method": "Learned potentials made this structure. NEP89 quenched the two films, and PET-MAD relaxed them, and then, with every mass set to 25 u, melted the middle of the stack at 5000 K, held it at 3200 K for 4.5 ps, cooled it to 1400 K in 9 ps and then to 100 K, and relaxed it. r²SCAN at 500 eV (PAW, Γ point, dipole correction) then relaxed it for up to 12 steps, towards 0.12 eV/Å. Atoms tagged 0 stayed where the potentials put them, and those tagged 2 moved as one body. The undoped stacks' and crystalline oxides' values were calculated beforehand in the DFT code, with the same PAW files. A threshold shift is the vacuum step of a blank, which is the same stack with a layer of HfO₂, less this stack's.", "check_against_measurements": "This method missed its check: for six elements, differences between mean shifts were 0.32 V off, where 0.25 was allowed and predicting no change gives 0.44. That supports a large change's direction, and not its size. The other quantities are unchecked. No measured shift was compared for Ba. Measured with Sr alone, in other stacks: the most negative of five caps of unknown dose (Kirsch et al., Applied Physics Letters, 2008), whose shifts were 0.25 to 0.6 V in size (Sivasubramani et al., VLSI Symposium 2007).", "limits": "There is no silicon channel, gate metal or fixed charge, and the layer was put at the interface by hand. The potentials have no explicit long-range electrostatics. PET-MAD's energies favour large dipoles more than r²SCAN's do, so it probably exaggerates differences between layers. The slab's free faces can set its gap. The melt's height is fixed by an assumed volume for each oxide, which the added thickness mostly repeats.", "note": "This is one small glass. Its step scatters from glass to glass by 0.6 to 1.2 V, depending on the layer, so only the mean of many is a prediction. A state's shares are as the DFT code divides it among the atoms, and another division would give other shares.", "zero_of_the_shifts": "The blank only adds HfO₂ to HfO₂, which should shift nothing, yet its vacuum step lies 0.26 ± 0.05 V from that of the stack with no layer, for an unknown cause. So the zero of these shifts is unsure by about that much, and those from the blank were mostly more negative than the measured ones.", "threshold_shift_of_all_cells_V": {"mean": -1.369, "standard_error": 0.078, "cells": 128, "mean_from_the_stack_with_no_layer": -1.104}, "r2SCAN": {"vacuum_step_hafnia_less_silica_eV": -0.425, "slab_gap_eV": 4.243, "highest_filled_state_shares": {"Si": 0.04, "O": 0.93, "Hf": 0.0, "Ba": 0.03, "Sr": 0.0}, "lowest_empty_state_shares": {"Si": 0.05, "O": 0.57, "Hf": 0.17, "Ba": 0.17, "Sr": 0.04}, "threshold_shift_V": -1.88, "largest_force_left_eV_per_angstrom": 0.069, "dopants": {"Ba": {"effective_coordination_number": 5.75, "oxygen_bond_angstrom": 2.718, "share_of_its_oxygens_on_Si": 0.81, "share_of_its_oxygens_on_Hf": 0.46}, "Sr": {"effective_coordination_number": 5.25, "oxygen_bond_angstrom": 2.586, "share_of_its_oxygens_on_Si": 0.5, "share_of_its_oxygens_on_Hf": 0.58}}, "Si_O_Si_bridges": 39, "oxygens_on_one_Si": 18, "O_O_bonds": 0}, "structure_from_the_learned_potentials": {"cell_angstrom": [10.5, 10.5, 30.0], "elements": "Si O Si Si Si O O Si O O Si O O O O O Si O Si O O O O Si O Si Si O O O O Si O O O Si Si Si O O O Si Si Si Si O Si O O O O O O Si O O Si O O O O O O O O O Si O O Si O O Hf Hf O O O O Hf O Hf O O O O O O O Hf O O O O Hf Hf O O O Hf Hf O O Hf Hf O O O Hf O O O O O O O Hf Hf O Hf O O O O O O O O Hf O Hf O Hf Hf O O Hf O Hf O Hf O Hf Hf O O Ba O Ba O Sr O O O Sr O O Ba Ba Ba Ba", "tags": "0001010000011000011101010110001101000011101101101010110000110100111010112122212111221112112122221221222122112211222122111122111212112112212211111111111111111111", "positions_angstrom": [[4.517, 4.554, 6.392], [3.075, 4.313, 7.086], [4.161, 9.939, 6.409], [8.527, 9.084, 10.46], [8.043, 7.101, 6.475], [0.955, 5.574, 14.233], [4.951, 3.144, 5.736], [3.866, 0.668, 8.89], [1.1, 3.578, 8.752], [8.564, 9.489, 8.841], [5.426, 1.963, 6.753], [1.294, 9.987, 11.973], [3.125, 1.125, 12.877], [9.339, 2.092, 8.48], [1.422, 2.11, 6.645], [8.844, 5.83, 5.878], [1.598, 0.598, 7.226], [8.135, 10.331, 11.344], [5.579, 4.655, 16.46], [1.227, 4.88, 11.681], [9.036, 8.365, 6.537], [6.358, 5.509, 11.964], [6.899, 2.22, 7.318], [0.414, 8.622, 12.28], [2.257, 0.732, 8.704], [6.285, 6.898, 11.214], [1.815, 5.926, 12.845], [7.51, 6.721, 7.972], [4.508, 1.939, 8.107], [8.569, 0.456, 6.584], [0.538, 0.544, 17.377], [5.287, 8.793, 13.38], [5.689, 4.797, 7.499], [4.125, 4.277, 17.153], [2.621, 10.382, 6.19], [6.006, 6.187, 8.271], [9.541, 4.578, 6.594], [8.461, 1.982, 7.099], [5.254, 7.872, 12.05], [5.554, 6.279, 9.805], [6.516, 8.545, 14.433], [9.264, 9.726, 7.373], [9.893, 5.034, 14.148], [1.493, 1.818, 17.307], [1.624, 3.633, 7.199], [2.642, 1.723, 16.169], [1.505, 0.948, 12.646], [5.227, 0.574, 5.938], [7.496, 7.798, 10.668], [0.638, 4.596, 6.335], [10.006, 3.632, 13.248], [5.017, 7.252, 7.551], [4.073, 8.609, 14.48], [4.533, 0.992, 12.027], [9.304, 4.631, 8.228], [4.519, 5.859, 5.401], [5.155, 7.275, 5.924], [0.322, 10.137, 7.418], [9.966, 8.433, 10.977], [4.215, 0.6, 10.459], [6.736, 7.377, 5.54], [1.54, 7.419, 12.344], [4.384, 8.617, 5.503], [4.37, 9.854, 8.049], [0.66, 1.066, 13.974], [9.676, 3.584, 10.666], [0.295, 3.56, 11.83], [8.979, 3.137, 6.077], [3.282, 5.409, 13.116], [10.008, 3.449, 9.112], [5.52, 5.112, 19.067], [1.174, 2.228, 11.645], [3.738, 2.904, 23.079], [3.791, 3.986, 19.196], [8.981, 1.493, 22.593], [3.74, 1.532, 24.553], [1.99, 4.022, 22.776], [4.096, 0.181, 20.081], [0.239, 2.908, 23.074], [0.114, 5.3, 20.748], [6.996, 8.857, 18.966], [5.498, 2.556, 18.896], [5.486, 1.494, 22.593], [3.735, 6.792, 24.524], [6.988, 4.056, 17.158], [0.169, 7.834, 20.944], [7.289, 5.528, 20.714], [1.993, 9.279, 22.765], [5.67, 1.388, 20.492], [7.082, 0.188, 19.678], [7.238, 4.352, 24.597], [3.769, 9.303, 17.183], [3.734, 4.35, 24.599], [0.241, 8.162, 23.045], [5.486, 5.5, 24.162], [8.986, 4.019, 22.782], [7.147, 8.02, 20.876], [3.744, 9.588, 24.583], [8.991, 0.238, 24.17], [1.843, 6.429, 20.462], [5.486, 4.02, 22.787], [0.24, 4.352, 24.591], [7.241, 8.159, 23.049], [8.841, 3.07, 16.753], [0.237, 6.792, 24.517], [5.484, 6.747, 22.571], [3.824, 2.681, 20.918], [9.032, 6.662, 20.382], [5.495, 9.277, 22.768], [1.99, 6.752, 22.566], [0.474, 2.41, 20.713], [8.838, 6.028, 13.562], [7.235, 1.534, 24.554], [0.242, 9.59, 24.583], [0.24, 1.533, 24.544], [5.404, 6.551, 20.498], [3.742, 8.159, 23.046], [7.235, 6.792, 24.525], [0.127, 3.859, 19.311], [3.668, 7.951, 20.921], [9.017, 5.084, 18.847], [7.129, 2.773, 20.966], [8.982, 6.748, 22.567], [7.245, 9.589, 24.588], [5.406, 3.804, 15.092], [5.737, 6.28, 16.26], [8.687, 7.904, 18.721], [1.99, 5.5, 24.155], [2.031, 7.472, 18.802], [7.235, 2.906, 23.08], [1.588, 10.111, 19.824], [7.24, 4.012, 19.363], [8.988, 5.5, 24.157], [3.685, 5.419, 20.685], [7.955, 1.841, 15.616], [5.493, 0.238, 24.172], [1.994, 1.496, 22.591], [2.294, 1.269, 20.514], [8.99, 9.277, 22.765], [1.993, 0.238, 24.169], [6.675, 9.239, 16.964], [3.209, 8.978, 19.168], [5.163, 8.206, 16.218], [8.819, 2.584, 18.732], [0.482, 3.155, 17.218], [4.077, 4.333, 10.917], [5.244, 7.867, 18.859], [8.52, 0.165, 13.691], [5.269, 2.399, 12.044], [2.87, 3.855, 15.06], [5.364, 10.353, 12.858], [9.391, 4.646, 15.627], [2.378, 2.21, 18.695], [9.54, 0.439, 20.09], [1.9, 4.771, 19.046], [10.216, 8.72, 13.742], [8.535, 7.38, 15.707], [7.146, 3.683, 13.241], [1.71, 9.706, 15.459], [5.347, 1.362, 16.616]]}, "structure_after_r2SCAN": {"cell_angstrom": [10.5, 10.5, 30.0], "elements": "Si O Si Si Si O O Si O O Si O O O O O Si O Si O O O O Si O Si Si O O O O Si O O O Si Si Si O O O Si Si Si Si O Si O O O O O O Si O O Si O O O O O O O O O Si O O Si O O Hf Hf O O O O Hf O Hf O O O O O O O Hf O O O O Hf Hf O O O Hf Hf O O Hf Hf O O O Hf O O O O O O O Hf Hf O Hf O O O O O O O O Hf O Hf O Hf Hf O O Hf O Hf O Hf O Hf Hf O O Ba O Ba O Sr O O O Sr O O Ba Ba Ba Ba", "tags": "0001010000011000011101010110001101000011101101101010110000110100111010112122212111221112112122221221222122112211222122111122111212112112212211111111111111111111", "positions_angstrom": [[4.517, 4.554, 6.392], [3.075, 4.313, 7.086], [4.161, 9.939, 6.409], [8.683, 9.004, 10.44], [8.043, 7.101, 6.475], [1.463, 5.69, 13.856], [4.951, 3.144, 5.736], [3.866, 0.668, 8.89], [1.1, 3.578, 8.752], [8.564, 9.489, 8.841], [5.426, 1.963, 6.753], [1.462, 9.996, 11.626], [3.326, 0.84, 12.862], [9.339, 2.092, 8.48], [1.422, 2.11, 6.645], [8.844, 5.83, 5.878], [1.598, 0.598, 7.226], [8.366, 10.216, 11.401], [6.361, 4.858, 16.273], [1.501, 4.86, 11.333], [9.036, 8.365, 6.537], [6.878, 5.154, 11.511], [6.899, 2.22, 7.318], [0.73, 8.565, 12.016], [2.257, 0.732, 8.704], [6.581, 6.666, 11.136], [2.218, 5.93, 12.393], [7.51, 6.721, 7.972], [4.508, 1.939, 8.107], [8.569, 0.456, 6.584], [1.335, 0.794, 17.23], [5.656, 8.579, 13.387], [5.689, 4.797, 7.499], [4.921, 4.436, 16.963], [2.621, 10.382, 6.19], [6.006, 6.187, 8.271], [9.541, 4.578, 6.594], [8.461, 1.982, 7.099], [5.69, 7.428, 12.266], [5.582, 6.296, 9.806], [6.959, 8.651, 14.374], [9.264, 9.726, 7.373], [10.437, 5.068, 13.957], [2.277, 2.077, 17.09], [1.624, 3.633, 7.199], [3.297, 2.026, 15.832], [1.732, 0.858, 12.458], [5.227, 0.574, 5.938], [7.673, 7.709, 10.596], [0.638, 4.596, 6.335], [10.562, 3.613, 13.168], [5.017, 7.252, 7.551], [4.533, 8.379, 14.567], [4.736, 0.802, 12.033], [9.304, 4.631, 8.228], [4.519, 5.859, 5.401], [5.155, 7.275, 5.924], [0.322, 10.137, 7.418], [10.154, 8.34, 10.809], [4.323, 0.694, 10.423], [6.736, 7.377, 5.54], [1.922, 7.419, 11.877], [4.384, 8.617, 5.503], [4.37, 9.854, 8.049], [0.87, 0.953, 13.771], [9.854, 3.461, 10.702], [0.672, 3.518, 11.673], [8.979, 3.137, 6.077], [3.681, 5.356, 12.595], [10.008, 3.449, 9.112], [6.312, 5.357, 18.864], [1.583, 2.204, 11.491], [4.547, 3.129, 22.878], [4.595, 4.22, 19.015], [9.79, 1.718, 22.393], [4.549, 1.757, 24.352], [2.8, 4.247, 22.576], [4.902, 0.427, 19.904], [1.048, 3.132, 22.873], [0.899, 5.542, 20.54], [7.801, 9.116, 18.764], [6.304, 2.793, 18.718], [6.296, 1.718, 22.392], [4.545, 7.016, 24.323], [7.772, 4.251, 16.947], [0.971, 8.071, 20.736], [8.078, 5.765, 20.524], [2.802, 9.503, 22.564], [6.486, 1.621, 20.306], [7.9, 0.425, 19.504], [8.048, 4.577, 24.397], [4.512, 9.696, 17.058], [4.544, 4.574, 24.398], [1.051, 8.387, 22.844], [6.296, 5.725, 23.962], [9.796, 4.244, 22.581], [7.918, 8.254, 20.658], [4.554, 9.813, 24.382], [9.801, 0.462, 23.97], [2.643, 6.648, 20.257], [6.296, 4.245, 22.586], [1.05, 4.577, 24.391], [8.05, 8.383, 22.848], [9.577, 3.184, 16.562], [1.047, 7.017, 24.316], [6.293, 6.972, 22.37], [4.631, 2.924, 20.722], [9.822, 6.905, 20.184], [6.305, 9.501, 22.567], [2.8, 6.976, 22.366], [1.293, 2.653, 20.474], [9.222, 5.904, 13.429], [8.045, 1.759, 24.354], [1.052, 9.814, 24.382], [1.05, 1.758, 24.343], [6.2, 6.797, 20.29], [4.552, 8.384, 22.846], [8.045, 7.017, 24.325], [0.885, 4.113, 19.1], [4.494, 8.192, 20.713], [9.781, 5.356, 18.645], [7.932, 3.012, 20.773], [9.792, 6.973, 22.367], [8.054, 9.814, 24.388], [6.147, 4.117, 14.854], [6.522, 6.48, 16.193], [9.484, 8.166, 18.522], [2.799, 5.725, 23.955], [2.855, 7.699, 18.597], [8.045, 3.13, 22.879], [2.376, 10.362, 19.678], [8.023, 4.253, 19.175], [9.797, 5.724, 23.957], [4.49, 5.657, 20.493], [8.598, 1.977, 15.476], [6.303, 0.462, 23.971], [2.804, 1.72, 22.391], [3.103, 1.537, 20.304], [9.8, 9.502, 22.565], [2.803, 0.463, 23.968], [7.447, 9.466, 16.775], [3.967, 9.255, 19.014], [5.848, 8.391, 16.249], [9.59, 2.828, 18.552], [1.25, 3.385, 17.071], [4.537, 3.948, 10.668], [6.029, 8.104, 18.588], [8.908, 0.0, 13.76], [5.525, 2.171, 12.229], [3.613, 4.237, 14.837], [5.507, 10.01, 12.613], [10.18, 4.789, 15.518], [3.261, 2.398, 18.429], [10.367, 0.654, 19.912], [2.695, 4.976, 18.866], [10.695, 8.605, 13.54], [9.126, 7.286, 15.658], [7.723, 3.492, 12.991], [2.33, 9.874, 15.299], [5.937, 1.609, 16.478]]}, "run_times": ["melt and quench of 2 cells with the learned potential PET-MAD, 64 runs (160 atoms): 3,698 to 8,943 s each on 4 vCPUs (AMD EPYC, Intel Xeon).", "r²SCAN relaxation, 128 runs (160 atoms): 133 to 767 s each on 16 vCPUs (AMD EPYC, Intel Xeon).", "HSE06 single point, 4 runs (160 atoms): 456 to 1,087 s each on 16 vCPUs (AMD EPYC, Intel Xeon)."]}